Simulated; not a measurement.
{"formula": "MoPt6Al", "space_group": "P4/mmm", "property": "orbital make-up of the electronic states", "method": {"name": "r²SCAN, with Löwdin's projections of the states", "program": "our DFT code", "known_error": "In our tests on 61 crystals, our DFT code and VASP agreed within 0.05 eV on a centre and 1 point on a share nine times in ten, but another choice of orbitals often changes a share by 10 to 60% of itself, and typically moves a centre by 0.1 eV, or by 0.3 for an early metal's d and 0.7 for a metal's p."}, "notes": ["Our DFT code projects the states on free atoms' orbitals, made orthogonal by Löwdin's method, and our own script averages over energy, so counts and shares are approximate.", "A shell's centre is the mean energy of the middle 80% of its filled states, over all its element's atoms, and its marks are the means around their 10% and 90% points. Its count includes its share of the bonds, so a formally empty shell has one too.", "Energies are from the Fermi level, and states are counted down to −12 eV, or −17 for Mo 4d and Al 3p. A shell may have gaps between its marks, so its centre is a mean and needn't be a level. Weight in a distant band can pull a mark far out, and the centre too.", "Densities of states are of both spins, and are converged to about 5%, except beside narrow peaks and in dips. Those at the Fermi level are averaged over about 0.1 eV, so beside a steep edge they take in its tail.", "The rest of the states lies in shells that aren't named, such as most elements' outer s, or in no orbital, as between the atoms. Most metals' empty p shells aren't projected on, so their neighbours' counts and shares take in part of that weight.", "These states are calculated without spin–orbit coupling, which would split Pt 5d.", "The remaining notes are on the crystal's structure and ground state.", "r²SCAN can give a metal moments that are too large, or that the real one lacks, and can choose the wrong order."], "structure": {"cell": {"a": 3.915, "c": 7.856}, "sites": [["Mo", "1a", 0, 0, 0], ["Pt", "1c", 0.5, 0.5, 0], ["Pt", "1d", 0.5, 0.5, 0.5], ["Pt", "4i", 0, 0.5, 0.2488], ["Al", "1b", 0, 0, 0.5]], "relaxed_in": "r²SCAN", "starting_structure": "a calculated one from the Alexandria database"}, "values": {"filled_shells": {"Mo 4d": {"electrons_per_atom": 5.0, "centre_eV": -3.61, "lower_mark_eV": -6.8, "upper_mark_eV": -0.6}, "Pt 5d": {"electrons_per_atom": 8.9, "centre_eV": -4.0, "lower_mark_eV": -6.6, "upper_mark_eV": -1.4}, "Al 3p": {"electrons_per_atom": 2.1, "centre_eV": -5.2, "lower_mark_eV": -8.2, "upper_mark_eV": -1.7}}, "states_at_the_fermi_level_per_eV_per_atom": 0.52, "mean_states_per_eV_per_atom_in_ranges_from_the_fermi_level": {"−1.5 to 0 eV": 0.61, "−0.3 to 0 eV": 0.55, "0 to 0.3 eV": 0.58, "0 to 1.5 eV": 0.73}, "shares_at_the_fermi_level_percent": {"Pt 5d": 67, "Mo 4d": 25, "Al 3p": 4, "the rest": 3}, "states_at_the_fermi_level_per_eV_per_atom_of_its_element": {"Mo 4d": 1.06, "Pt 5d": 0.46, "Al 3p": 0.19}}, "ground_state": {"method": "r²SCAN", "program": "our DFT code", "energy_above_hull_meV_per_atom": 56, "magnetic_order": "ferromagnetic"}, "notes_on_the_results": {"notes": ["Within 1.5 eV of the Fermi level the density of states, per eV and atom and averaged over about 0.1 eV, is highest (0.95) at +0.70 eV. It stays above half of that from −0.97 to +1.48 eV. Within 1.5 eV of the Fermi level it is lowest (0.45) at −1.05 eV."]}, "run_times": {"this_property": ["Our DFT code, r²SCAN single point with density of states, 2 runs (8 atoms, 2,601-point k-mesh for the density of states, spin-polarised): 30 s (405 k-points) and 49 s (1,372 k-points) on 16 vCPUs (AMD EPYC)."]}}